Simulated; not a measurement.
{"subject": "A step of wet etching: the Si–C bond of Si(OH)₃–CH₃, attacked in water by H₂O₂, as an oxidant, with 3 further water molecules", "context": "The cluster is a free molecule that stands for one site of a low-k organosilicate, with no lattice to hold it. The etchant is met in peroxide baths. Clusters and etchants are crossed systematically, so this needn't be a workable etch, and one step's rate isn't a film's etch rate.", "cluster_smiles": "O[Si:1](O)(O)[CH3:2]", "etchant_smiles": "[OH:3][OH:4]", "numbered_atoms": "1 is the centre, 2 leaves it, and 3 or an atom like it attacks, and parts from 4. Protons on N, O, S and halogens are free to move, so the names are of the starting forms.", "total_charge": 0, "method": {"search": "A learned potential (OrbMol-v2), with a correction for the solvent that we fitted to DFT, searched at random for the complexes, intermediates and saddles, with protons passing directly or by way of the other molecules. It kept only paths on which the named etchant breaks the named bond, though a water may bind the centre too, and which leave the cluster's other bonds whole. So an attack by another of the molecules, on another bond or on a capping group may be faster. Most of that search ran on a quicker network that we taught to copy the potential, which then refined the lowest. All structures are closed shells, so no path by way of radicals, or of the solid's own electrons and holes, was searched.", "structures_and_vibrations": "B3LYP-D4 in PySCF, in a C-PCM continuum of water with SMD's radii (but at least 2 Å for metals), then converged the lowest candidates, followed each saddle downhill to both its ends by relaxations in short steps, and gave the vibrations, by differences of its forces. Its basis is def2-SVP on H to F, and def2-TZVP on heavier atoms without the main groups' f functions, with diffuse functions on N, chalcogens and halogens. Every structure, vibration and energy here is from DFT or beyond. ", "energies": "Final energies are single points by PySCF, in the def2-TZVPD basis with density fitting, in SMD's continuum of water at 25 °C, with SMD18's radii for Br and I and at least 2 Å for each metal. Elements past Kr have def2's scalar-relativistic core potentials, and there is no other relativity, no spin–orbit coupling and no counterpoise correction. The second continuum is C-PCM, with 1.2 times the van der Waals radii (1.32 Å for H, and at least 2.4 Å for metals) and no surface tensions. The values in a vacuum are on the same structures. There most ions with two or more negative charges don't bind their last electrons, which only the basis holds in. CCSD(T) is a composite estimate of its basis limit in a vacuum, with ωB97M-V's solvation energy added: Hartree–Fock in quadruple zeta, MP2's correlation extrapolated from triple and quadruple zeta (both by PySCF), and Psi4's DLPNO-CCSD(T) less its local MP2 in triple zeta, with its normal cut-offs, but for a tight one on pairs and looser ones on triples. The bases are jun-cc-pV(n+d)Z for H, B to F and Al to Cl, cc-pwCVnZ for the d block, and aug-cc-pwCVnZ less its highest diffuse shell for the heavier p block, with core potentials from Cu on. The d block's outer cores and the heavier p block's d shells are correlated, and other cores are frozen. On 14 small reactions of ours, the local approximation was 0.014 eV (0.6% of their mean size) from canonical CCSD(T) on average, and at most 0.04 eV (3%), and bound every complex a little too weakly. ωB97M-V was repeated in def2-QZVPPD, as a check of the basis. Psi4 repeated ωB97M-V as a second code, with PCMSolver's IEF-PCM on the same spheres, in the median of five tilings. It began from PySCF's orbitals in a small basis, and took from PySCF SMD's surface tensions and any core potentials' integrals.", "charges_and_bond_orders": "Charges, Wiberg's bond orders (both in intrinsic atomic orbitals) and frontier levels are ωB97M-V's in SMD. Atoms are numbered by their lines in that point's own structure, and angles are in degrees.", "free_energies": "A free energy adds to each method's energy the zero-point and thermal terms of a rigid rotor and harmonic oscillator, with Grimme's free-rotor entropy for soft modes, at 1 mol/L. Each state is the lowest arrangement that was found for it, with no symmetry number or entropy of conformers, so values are for one bond. Changes of conformer and of hydrogen bonds, the moves of protons away from an intermediate's centre or within the reactants' and products' complexes, and a metal's uptake of water are all taken to be fast.", "barriers_and_rates": "The barrier is the largest rise in free energy along the path, from the separate reactants, their complex, or any intermediate that is reached before that rise's top. B3LYP-D4, with estimated thermal terms, judges which minima off the path are so reached. But where such a minimum seemed deep enough to raise the barrier, and its way in lay within about 30 kJ/mol of that top, ωB97M-V at 25 °C settles it for all methods. Every method's barrier is along the path that is lowest by ωB97M-V, which needn't be its own lowest. Rates are Eyring's, with no tunnelling or recrossing. The continuum is that of pure water at 25 °C at every temperature, which is a rough stand-in for a hot or concentrated bath, and its own entropy is counted in the energy. Bringing molecules together costs a gas's entropy here, so a barrier from the separate reactants probably grows too fast with temperature, by roughly 15 kJ/mol in 100 K, and these rates give no reliable activation energy."}, "known_errors": "These calculations missed their check against measurements, in every method. On 31 measured rates of molecules in water, ωB97M-V's barriers are 13 kJ/mol (17%) off on average, which is over a hundredfold in rate. It orders 49 of 53 clearly different pairs of molecules' rates rightly, but its differences are about as far off as the measured ones are large. Against 19 etch rates of Si, Ge and their compounds, each taken as one site's barrier, it's 27 kJ/mol (30%) off, and orders only 16 of 21 clear pairs rightly, so it doesn't predict selectivities. Its 22 activation energies are 30 kJ/mol (51%) too low on average. No molecule tested an oxidation, fluoride's attack on Si, or any bond of Si or Ge but Si–O, and nothing tested HfO₂, ZrO₂, a low-k film or any III–V compound but AlN. In our oxidations by peroxides, ωB97M-V is on average 14 kJ/mol (about 12% of the barrier) above CCSD(T) at 100 highest saddles whose O–O is over 1.7 Å, by up to 49, but on average level with it at 292 shorter ones. So a barrier with a long O–O is probably too high, and its choice between two mechanisms with unlike O–O lengths is unreliable. The products' complex is the lowest oxidised form that was found, which may lie further steps beyond the last saddle. In our own tests, three new searches in place of the one, with an earlier and less thorough way of following them up, moved 102 barriers by 4 kJ/mol (6%) on average, 13 of them by over 10, and by at most 26. Converging and vibrating the structures again in a triple-zeta basis on every atom moved 21 smaller cases' barriers by 1.2 kJ/mol (1.4%) on average, and by at most 4. The forces leave out the grid's response. Adding it, on a finer grid, moved 34 structures' free energies by 0.3 kJ/mol on average (0.4% of a typical barrier), and by at most 3.", "separate_reactants": {"about": "The zero of every level is the cluster alone at 1 mol/L, and the etchant together with its waters at 1 mol/L, each in the continuum.", "cluster": {"centre": "Si2", "centre's_charge": 1.86, "centre's_neighbours": [{"atoms": "Si2–C1", "group": "CH₃, which leaves", "length_ang": 1.842, "bond_order": 0.79, "charge": -0.95}, {"atoms": "Si2–O3", "group": "OH", "length_ang": 1.65, "bond_order": 0.74, "charge": -0.92, "hydrogen_bonds_accepted": 0, "angle_from_the_leaving_atom": 114}, {"atoms": "Si2–O4", "group": "OH", "length_ang": 1.65, "bond_order": 0.74, "charge": -0.92, "hydrogen_bonds_accepted": 0, "angle_from_the_leaving_atom": 114}, {"atoms": "Si2–O5", "group": "OH", "length_ang": 1.651, "bond_order": 0.75, "charge": -0.92, "hydrogen_bonds_accepted": 0, "angle_from_the_leaving_atom": 106}], "highest_filled_eV": -11.13, "lowest_empty_eV": 0.699}, "etchant_with_its_waters": {"molecules": "H₂O₂ + 3 H₂O", "highest_filled_eV": -10.452}}, "mechanism": "oxidation in several steps", "lowest_path_found": [{"point": "the reactants' complex", "molecules": "SiCH₆O₃ + H₂O₂ + 3 H₂O", "free_energy_at_25_C_kJ_per_mol": {"ωB97M-V": 19.0, "PBE0-D3(BJ)": 13.9, "r²SCAN-D4": 12.2, "LC-ωPBE-D3(BJ)": 21.7, "CCSD(T)": 23.2, "ωB97M-V in C-PCM": 15.9}, "energy_without_thermal_terms_by_ωB97M-V_kJ_per_mol": -43.4, "centre": "Si2", "centre's_charge": 1.84, "centre's_neighbours": [{"atoms": "Si2–C5", "group": "CH₃, which leaves", "length_ang": 1.841, "bond_order": 0.81, "charge": -0.94}, {"atoms": "Si2–O1", "group": "OH", "length_ang": 1.642, "bond_order": 0.77, "charge": -0.94, "hydrogen_bonds_accepted": 0, "angle_from_the_leaving_atom": 109}, {"atoms": "Si2–O3", "group": "OH", "length_ang": 1.636, "bond_order": 0.78, "charge": -0.94, "hydrogen_bonds_accepted": 0, "angle_from_the_leaving_atom": 109}, {"atoms": "Si2–O4", "group": "OH", "length_ang": 1.675, "bond_order": 0.68, "charge": -0.88, "hydrogen_bonds_accepted": 1, "angle_from_the_leaving_atom": 112}]}, {"point": "saddle 1", "what": "Between the two ends of its descents, Si2–O7 forms, H18 moves from O7 to O8 and H19 moves from O8 to O10.", "unstable_mode_per_cm": "637i", "that_mode_mostly_changes": ["O10–H19", "O8–H19"], "free_energy_at_25_C_kJ_per_mol": {"ωB97M-V": 98.8, "PBE0-D3(BJ)": 94.0, "r²SCAN-D4": 80.5, "LC-ωPBE-D3(BJ)": 98.5, "CCSD(T)": 108.4, "ωB97M-V in C-PCM": 105.0}, "energy_without_thermal_terms_by_ωB97M-V_kJ_per_mol": 45.7, "note": "By ωB97M-V, with the thermal terms, it lies under a neighbouring minimum, and so is no barrier from that side.", "centre": "Si2", "centre's_charge": 1.78, "centre's_neighbours": [{"atoms": "Si2–C5", "group": "CH₃, which leaves", "length_ang": 1.876, "bond_order": 0.75, "charge": -0.93}, {"atoms": "Si2–O1", "group": "OH", "length_ang": 1.737, "bond_order": 0.6, "charge": -0.96, "hydrogen_bonds_accepted": 0, "angle_from_the_leaving_atom": 98}, {"atoms": "Si2–O3", "group": "OH", "length_ang": 1.711, "bond_order": 0.64, "charge": -0.86, "hydrogen_bonds_accepted": 1, "angle_from_the_leaving_atom": 120}, {"atoms": "Si2–O4", "group": "OH", "length_ang": 1.684, "bond_order": 0.71, "charge": -0.92, "hydrogen_bonds_accepted": 0, "angle_from_the_leaving_atom": 120}, {"atoms": "Si2–O7", "group": "O(O)", "length_ang": 1.948, "bond_order": 0.39, "charge": -0.51, "hydrogen_bonds_accepted": 1, "angle_from_the_leaving_atom": 85}], "other_changing_bonds": [{"atoms": "O7–H18", "length_ang": 1.464, "bond_order": 0.23}, {"atoms": "O8–H18", "length_ang": 1.052, "bond_order": 0.61}, {"atoms": "O8–H19", "length_ang": 1.19, "bond_order": 0.44}, {"atoms": "O10–H19", "length_ang": 1.23, "bond_order": 0.4}]}, {"point": "intermediate 1", "what": "an adduct", "molecules": "SiCH₇O₅⁻ + H₃O⁺ + 2 H₂O", "free_energy_at_25_C_kJ_per_mol": {"ωB97M-V": 106.0, "PBE0-D3(BJ)": 101.5, "r²SCAN-D4": 89.4, "LC-ωPBE-D3(BJ)": 109.0, "CCSD(T)": 113.4, "ωB97M-V in C-PCM": 105.8}, "energy_without_thermal_terms_by_ωB97M-V_kJ_per_mol": 37.1, "centre": "Si2", "centre's_charge": 1.77, "centre's_neighbours": [{"atoms": "Si2–C5", "group": "CH₃, which leaves", "length_ang": 1.879, "bond_order": 0.76, "charge": -0.92}, {"atoms": "Si2–O1", "group": "OH", "length_ang": 1.751, "bond_order": 0.6, "charge": -0.96, "hydrogen_bonds_accepted": 0, "angle_from_the_leaving_atom": 97}, {"atoms": "Si2–O3", "group": "OH", "length_ang": 1.722, "bond_order": 0.62, "charge": -0.85, "hydrogen_bonds_accepted": 1, "angle_from_the_leaving_atom": 117}, {"atoms": "Si2–O4", "group": "OH", "length_ang": 1.695, "bond_order": 0.68, "charge": -0.9, "hydrogen_bonds_accepted": 0, "angle_from_the_leaving_atom": 127}, {"atoms": "Si2–O7", "group": "O(O)", "length_ang": 1.875, "bond_order": 0.45, "charge": -0.53, "hydrogen_bonds_accepted": 1, "angle_from_the_leaving_atom": 86}]}, {"point": "saddle 2", "what": "Between the two ends of its descents, C5–O6 forms, Si2–C5 breaks and O6–O7 breaks.", "unstable_mode_per_cm": "551i", "that_mode_mostly_changes": ["O6–O7", "C5–O6"], "free_energy_at_25_C_kJ_per_mol": {"ωB97M-V": 174.4, "PBE0-D3(BJ)": 159.3, "r²SCAN-D4": 118.5, "LC-ωPBE-D3(BJ)": 199.8, "CCSD(T)": 170.5, "ωB97M-V in C-PCM": 175.6}, "energy_without_thermal_terms_by_ωB97M-V_kJ_per_mol": 113.7, "centre": "Si2", "centre's_charge": 1.83, "centre's_neighbours": [{"atoms": "Si2–C5", "group": "CH₃, which leaves", "length_ang": 1.99, "bond_order": 0.55, "charge": -0.81}, {"atoms": "Si2–O1", "group": "OH", "length_ang": 1.712, "bond_order": 0.62, "charge": -0.95, "hydrogen_bonds_accepted": 0, "angle_from_the_leaving_atom": 93}, {"atoms": "Si2–O3", "group": "OH", "length_ang": 1.687, "bond_order": 0.67, "charge": -0.88, "hydrogen_bonds_accepted": 1, "angle_from_the_leaving_atom": 120}, {"atoms": "Si2–O4", "group": "OH", "length_ang": 1.677, "bond_order": 0.71, "charge": -0.92, "hydrogen_bonds_accepted": 0, "angle_from_the_leaving_atom": 123}, {"atoms": "Si2–O6", "group": "O(O)", "length_ang": 1.767, "bond_order": 0.51, "charge": -0.49, "hydrogen_bonds_accepted": 1, "angle_from_the_leaving_atom": 71}], "other_changing_bonds": [{"atoms": "C5–O6", "length_ang": 2.197, "bond_order": 0.26}, {"atoms": "O6–O7", "length_ang": 1.735, "bond_order": 0.64}]}, {"point": "the products' complex", "molecules": "SiCH₆O₄ + 4 H₂O", "free_energy_at_25_C_kJ_per_mol": {"ωB97M-V": -317.8, "PBE0-D3(BJ)": -315.8, "r²SCAN-D4": -320.5, "LC-ωPBE-D3(BJ)": -313.7, "CCSD(T)": -322.8, "ωB97M-V in C-PCM": -322.2}, "energy_without_thermal_terms_by_ωB97M-V_kJ_per_mol": -383.9, "centre": "Si2", "centre's_charge": 1.94, "centre's_neighbours": [{"atoms": "Si2–C5", "group": "CH₃(O), which leaves", "length_ang": 2.728, "bond_order": 0, "charge": -0.22}, {"atoms": "Si2–O1", "group": "OH", "length_ang": 1.631, "bond_order": 0.77, "charge": -0.94, "hydrogen_bonds_accepted": 0}, {"atoms": "Si2–O3", "group": "OH", "length_ang": 1.626, "bond_order": 0.78, "charge": -0.94, "hydrogen_bonds_accepted": 0}, {"atoms": "Si2–O4", "group": "OH", "length_ang": 1.634, "bond_order": 0.76, "charge": -0.92, "hydrogen_bonds_accepted": 0}, {"atoms": "Si2–O6", "group": "O(C)", "length_ang": 1.649, "bond_order": 0.68, "charge": -0.75, "hydrogen_bonds_accepted": 1}]}], "barrier": {"at_25_C_kJ_per_mol": {"ωB97M-V": 174.4, "PBE0-D3(BJ)": 159.3, "r²SCAN-D4": 118.5, "LC-ωPBE-D3(BJ)": 199.8, "CCSD(T)": 170.5, "ωB97M-V in C-PCM": 175.6}, "range_over_the_methods_kJ_per_mol": 81.3, "that_range_as_percent_of_ωB97M-V's_barrier": 47, "by_ωB97M-V_it_runs": "from the separate reactants to saddle 2", "its_parts_by_ωB97M-V_kJ_per_mol": {"energy_in_a_vacuum": 53.1, "the_continuum": 60.6, "zero_point_energy": 6.8, "thermal_enthalpy": -3.2, "minus_T_times_entropy": 57.1}, "the_same_rise_by_the_structures'_B3LYP-D4_kJ_per_mol": 158.1, "the_same_rise_in_repeats_kJ_per_mol": {"ωB97M-V/def2-QZVPPD": 176.9, "ωB97M-V by Psi4": 174.1}}, "rates": [{"celsius": 25, "barrier_by_ωB97M-V_kJ_per_mol": 174.4, "log10_of_the_rate_per_second_with_1_mol_per_L_of_etchant": {"ωB97M-V": -17.8, "PBE0-D3(BJ)": -15.1, "r²SCAN-D4": -8.0, "LC-ωPBE-D3(BJ)": -22.2, "CCSD(T)": -17.1, "ωB97M-V in C-PCM": -18.0}, "log10_of_the_dilute_rate_constant_from_the_separate_reactants_by_ωB97M-V_L_per_mol_s": -17.8}, {"celsius": 80, "barrier_by_ωB97M-V_kJ_per_mol": 185.3, "log10_of_the_rate_per_second_with_1_mol_per_L_of_etchant": {"ωB97M-V": -14.5, "PBE0-D3(BJ)": -12.3, "r²SCAN-D4": -6.3, "LC-ωPBE-D3(BJ)": -18.3, "CCSD(T)": -14.0, "ωB97M-V in C-PCM": -14.7}}], "net_reaction": {"about": "That bond's reaction with the neutral reagent, between separate molecules in the continuum with no explicit water, each at 1 mol/L but for water, which is pure. The path's own products may differ from these, as by taking up water. Against eight measured equilibria, ωB97M-V's net reactions are 28 kJ/mol (109%) too favourable for the four in which HF replaces a borate's OH, and 6 (47%) off on average for the rest.", "smiles": "C[Si](O)(O)O + OO >> CO[Si](O)(O)O + O", "free_energy_at_25_C_kJ_per_mol": {"ωB97M-V": -326.7, "PBE0-D3(BJ)": -320.0, "r²SCAN-D4": -323.1, "LC-ωPBE-D3(BJ)": -325.4, "CCSD(T)": -336.1, "ωB97M-V in C-PCM": -328.7}, "energy_without_thermal_terms_by_ωB97M-V_kJ_per_mol": -344.3}, "other_saddles_or_held_points": {"about": "These are the structures' own B3LYP-D4 energies, with no thermal terms, above the reactants' complex. None is on the paths above.", "list": [{"between": ["the reactants' complex", "an adduct"], "is_a_saddle": true, "energy_kJ_per_mol": 108.9, "changing_bonds_ang": ["O–H 1.52", "Si–O 1.94", "O–H 1.52", "O–H 1.03", "O–H 1.15", "O–H 1.03", "O–H 1.28"]}, {"between": ["an adduct", "an adduct"], "is_a_saddle": true, "energy_kJ_per_mol": 124.3, "changing_bonds_ang": ["O–H 1.19", "O–H 1.22"]}, {"between": ["the reactants' complex", "an adduct"], "is_a_saddle": true, "energy_kJ_per_mol": 126.0, "changing_bonds_ang": ["Si–O 1.89", "O–H 1.39", "O–H 1.20", "O–H 1.08", "O–H 1.22"]}, {"between": ["the reactants' complex", "the products' complex"], "is_a_saddle": true, "energy_kJ_per_mol": 163.0, "changing_bonds_ang": ["Si–C 1.97", "C–O 2.20", "O–O 1.71", "O–H 1.05", "O–H 1.47"]}]}, "starts_in_the_search": 7188, "series": ["Si–CH₃, with OH or F on the centre, in which what changes is the number of F groups on the centre", "Si–CH₃, with OH or OSiH₃ on the centre, in which what changes is the number of OSiH₃ groups on the centre", "Si–CH₃, with OH or CH₃ on the centre, in which what changes is the number of CH₃ groups on the centre", "Si(OH)₃ bound to an organic group, in which what changes is the group that leaves", "Si(OH)₃ bound to a bridging C, in which what changes is the group that leaves", "Si(OH)₃–CH₃ with each etchant"], "structures_ang": {"the separate cluster": ["C -1.303 -0.130 0.599", "Si 0.368 -0.042 -0.171", "O 1.531 -0.867 0.659", "O 0.465 -0.794 -1.636", "O 0.737 1.563 -0.290", "H -1.301 0.343 1.595", "H -1.620 -1.178 0.714", "H -2.048 0.391 -0.025", "H 1.711 -0.606 1.575", "H -0.128 -0.497 -2.342", "H 1.587 1.818 -0.679"], "the reactants' complex": ["O -0.377 1.318 1.232", "Si -1.486 0.929 0.085", "O -1.794 -0.675 -0.004", "O -0.853 1.327 -1.413", "C -3.054 1.826 0.441", "O 0.741 -0.388 -2.773", "O 1.699 -0.808 -1.783", "O 2.162 0.643 0.521", "O 1.783 -1.646 2.023", "O 0.315 -2.387 -0.121", "H 0.573 1.127 1.027", "H -1.048 -1.325 -0.053", "H -0.540 2.236 -1.542", "H -2.899 2.915 0.384", "H -3.420 1.584 1.451", "H -3.835 1.550 -0.285", "H 0.174 0.264 -2.279", "H 1.204 -1.501 -1.263", "H 2.887 1.286 0.498", "H 2.077 0.281 -0.393", "H 2.066 -0.807 1.590", "H 2.601 -2.144 2.172", "H 0.847 -2.263 0.710", "H 0.175 -3.340 -0.226"], "saddle 1": ["O 2.380 -1.638 -1.273", "Si 1.692 -0.571 -0.087", "O 0.523 -0.049 -1.223", "O 3.105 0.331 0.076", "C 1.248 -1.852 1.209", "O 0.614 2.015 0.489", "O 0.805 0.703 1.089", "O -1.568 0.186 1.707", "O -3.346 2.011 -1.533", "O -2.077 -0.163 -0.624", "H 3.180 -2.094 -0.980", "H 0.703 -0.363 -2.122", "H 3.032 1.049 0.720", "H 2.062 -2.588 1.306", "H 1.036 -1.435 2.205", "H 0.352 -2.402 0.875", "H 0.324 1.773 -0.414", "H -0.544 0.373 1.550", "H -1.913 -0.011 0.586", "H -1.633 -0.641 2.211", "H -2.860 2.826 -1.326", "H -3.447 2.025 -2.498", "H -2.534 0.648 -0.987", "H -1.135 -0.133 -0.958"], "intermediate 1": ["O 1.968 -2.118 -1.407", "Si 1.293 -0.861 -0.391", "O -0.110 -0.665 -1.369", "O 2.593 0.159 -0.767", "C 1.100 -1.908 1.158", "O 0.865 1.897 0.082", "O 0.701 0.570 0.666", "O -1.558 0.707 2.119", "O -1.209 1.591 -1.454", "O -3.183 1.484 0.141", "H 1.555 -2.985 -1.298", "H -0.093 -1.206 -2.174", "H 3.186 -0.190 -1.447", "H 2.089 -2.038 1.628", "H 0.426 -1.475 1.912", "H 0.730 -2.912 0.896", "H 1.713 1.776 -0.403", "H -0.715 0.621 1.594", "H -3.564 2.351 0.353", "H -1.731 -0.182 2.465", "H -0.870 0.607 -1.507", "H -0.459 1.985 -0.906", "H -2.049 1.590 -0.844", "H -2.677 1.201 0.955"], "saddle 2": ["O -2.475 1.676 1.574", "Si -1.423 0.830 0.522", "O -0.178 1.952 0.708", "O -2.389 1.016 -0.837", "C -1.449 -0.817 1.638", "O -0.358 -0.371 -0.216", "O 0.376 0.036 -1.734", "O 2.061 1.726 -0.726", "O 1.970 -1.660 0.669", "O 1.608 -2.248 -1.978", "H 1.329 1.980 -0.106", "H -0.443 2.771 1.151", "H -2.063 0.551 -1.622", "H -2.529 -1.037 1.644", "H -1.122 -0.426 2.613", "H -0.909 -1.744 1.421", "H -3.385 1.349 1.602", "H 1.108 0.678 -1.435", "H 2.214 2.505 -1.283", "H 1.747 -2.325 1.337", "H 1.141 -1.152 0.528", "H 0.841 -0.851 -1.914", "H 2.414 -2.207 -2.516", "H 1.912 -2.232 -1.038"], "the products' complex": ["O -1.970 0.758 -0.316", "Si -1.421 0.403 1.178", "O -1.548 -1.174 1.555", "O -2.246 1.306 2.262", "C 0.717 2.088 0.996", "O 0.170 0.807 1.340", "O 1.764 0.085 -2.063", "O -0.807 -0.766 -2.217", "O -0.251 -2.701 -0.250", "O 1.943 -1.091 0.427", "H 0.122 -0.420 -2.282", "H 1.382 -0.439 0.909", "H -3.213 1.336 2.217", "H 1.784 2.081 1.256", "H 0.214 2.889 1.560", "H 0.609 2.278 -0.083", "H -1.607 0.230 -1.075", "H 1.796 1.042 -1.912", "H -1.141 -0.828 -3.125", "H -0.503 -2.202 -1.058", "H -1.122 -1.821 0.928", "H 1.951 -0.314 -1.180", "H 0.633 -2.339 -0.025", "H 2.744 -1.207 0.959"]}, "run_times": ["search by a learned potential (OrbMol-v2) plus a model of solvation (24 atoms): 515 s on 32 vCPUs (AMD EPYC).", "convergence of saddles, with the descents to their ends, by B3LYP-D4 in C-PCM water, in PySCF, 14 runs (24 atoms): 47 to 1,050 s each on 8 vCPUs (AMD EPYC, Intel Xeon).", "relaxation of the lowest candidates by B3LYP-D4 in C-PCM water, in PySCF, 3 runs (24 atoms): 308 to 343 s each on 8 vCPUs (AMD EPYC).", "vibrations by B3LYP-D4 in C-PCM water, in PySCF, 5 runs (24 atoms): 455 to 519 s each on 16 vCPUs (AMD EPYC, Intel Xeon).", "def2-TZVPD single points in PySCF, in four functionals in SMD water, and in ωB97M-V also in C-PCM and a vacuum, 11 runs (3 to 24 atoms): 18 to 1,043 s each on 4 vCPUs (AMD EPYC, Intel Xeon).", "search by a learned potential (OrbMol-v2) plus a model of solvation, 3 runs (11 to 13 atoms): 44 to 121 s each on 16 vCPUs (AMD EPYC).", "relaxation of the lowest candidates by B3LYP-D4 in C-PCM water, in PySCF, 5 runs (3 to 13 atoms): 17 to 130 s each on 4 vCPUs (AMD EPYC, Intel Xeon).", "vibrations by B3LYP-D4 in C-PCM water, in PySCF, 5 runs (3 to 13 atoms): 7 to 253 s each on 4 vCPUs (AMD EPYC, Intel Xeon).", "search by a learned potential (OrbMol-v2) plus a model of solvation, 2 runs (3 to 4 atoms): 10 to 60 s each on 4 vCPUs (AMD EPYC).", "ωB97M-V/def2-QZVPPD single point in SMD water, in PySCF, 5 runs (24 atoms): 293 to 524 s each on 8 vCPUs (AMD EPYC, Intel Xeon).", "ωB97M-V/def2-QZVPPD single point in SMD water, in PySCF, 2 runs (11 to 13 atoms): 64 to 65 s each on 4 vCPUs (AMD EPYC)."]}